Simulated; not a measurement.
{"formula": "NiPtP", "space_group": "Pmn2_1", "property": "optical response and colour of a metal", "method": {"name": "r²SCAN", "program": "dft", "known_error": "In our tests on 21 metals, its reflectance near 633 nm missed the measured one by 4 percentage points in the median, but by 19 to 28 in copper, TiN and AuAl₂, and in an earlier test by 38 in VN."}, "notes": ["The spectrum is that of independent particles, without local fields or spin–orbit coupling. The free electrons' damping isn't calculated, but taken as 0.1 eV. The transitions between bands are smeared by 0.1 eV, and their lifetimes, which would smooth peaks and dips, are left out.", "A reflectance is a flat surface's at normal incidence, and the colour is that of its mirror reflection in daylight. They and ε are means over polarisations. The film is free-standing and has that mean ε, and the sunlight is AM1.5G. The sphere is far smaller than the wavelength, and a value for a range is a mean over photon energy.", "The lowest plasmon is taken as the first energy at which ε₁ rises through zero with an ε₂ under 2, or under 5 if that zero is sharp. The strongest peak of energy loss can lie far higher. Over 8 eV ε₁ often grazes zero, so the plasmon can be many eV wide, and another zero could have counted. Its energy hasn't been tested against measurement."], "values": {"unscreened_plasma_energy_of_free_electrons_eV": 3.73, "least_unscreened_plasma_energy_over_polarisations_eV": 3.24, "polarisation_of_plasmon_and_onset": "along c", "lowest_plasmon_eV": 21.61, "interband_onset_eV": null, "reflectance_percent": {"450 nm": 49, "550 nm": 48, "633 nm": 51, "650 nm": 51}, "permittivity_at_633_nm": {"ε1": 1.6, "ε2": 19}, "interband_ε2": {"0.5 eV": 70, "0.75 eV": 71, "1 eV": 43, "1.25 eV": 26, "1.5 eV": 21, "2 eV": 18, "3 eV": 15, "5 eV": 7.9}, "colour_CIELAB": {"L*": 76, "a*": 2, "b*": 0, "C*": 2}, "sunlight_absorbed_by_an_opaque_piece_percent": 43, "daylight_through_a_10_nm_film_percent": 26, "width_of_hyperbolic_range_eV": 0.0, "absorption_of_a_small_sphere_in_water_um2_per_um3": {"400 to 700 nm": 14, "700 to 1350 nm": 5.7}, "mean_interband_ε2_from_800_to_2500_nm": 46}, "structure": {"cell": {"a": 3.464, "b": 5.847, "c": 4.002}, "sites": [["Ni", "2a", 0, 0.0364, 0], ["Pt", "2a", 0, 0.5905, 0.2755], ["P", "2a", 0, 0.2154, 0.4832]], "relaxed_in": "r²SCAN", "starting_structure": "a calculated one from the Alexandria database"}, "ground_state": {"method": "r²SCAN", "program": "dft", "energy_above_hull_meV_per_atom": 69, "magnetic_order": "none"}, "notes_on_the_results": {"notes": ["The free electrons' plasma energy is 3.73 eV (3.2 along a, 3.5 along b and 4.3 along c). The plasmon is given for light polarised along c, where the crystal conducts best. That polarisation's ε₁ first rises through zero at 1.55 eV, but with an ε₂ of 17 that is too damped to count as a plasmon. The lowest zero that is sharp, or has little loss, is the plasmon at 21.61 eV.", "Up to 8 eV, the mean ε₂ of the transitions between bands has a local peak of 78 at 0.6 eV. For light polarised along c, the ε₂ of the transitions between bands is already over 1 at 0.3 eV, the lowest energy that is looked at, so no onset is given. A clear window, in which it stays under 1 just above the plasmon, is looked for only where the plasmon lies under 5 eV.", "At 633 nm, by axis, ε is 4.0 + 17i along a, −1.7 + 20i along b and 2.5 + 18i along c. Depending on the polarisation, it reflects 48% along a, 56% along b and 50% along c, a contrast of 8 points.", "The absorption of a small sphere of it in water has no strong, clear peak between 0.5 and 5 eV, but rises to 49 μm² per μm³ by 5 eV. The sphere's plasmon needs ε₁ near −3.5 and a small ε₂.", "From 4.53 eV to 5.91 eV, ε₁ is negative for one polarisation and positive for another, and that is the widest of several such stretches. But to count as hyperbolic it has to be larger in size than ε₂ in both, and no such range is 0.05 eV wide. Within that stretch it comes nearest at 5.40 eV, where ε is 1.0 + 8.8i along a, −1.3 + 7.9i along b and 2.0 + 7.5i along c."]}, "run_times": {"this_property": ["r²SCAN single point with independent-particle optics (6 atoms, 720 k-points, 360-point k-mesh for the optics, 88 bands, k·p interpolation between the k-points): 2.9 min on 4 vCPUs (Intel Xeon)."]}}